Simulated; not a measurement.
{"formula": "CuCrO2", "space_group": "R-3m", "property": "the optical frequencies, with the atoms that move in each", "method": {"name": "lattice dynamics at Γ, starting from the crystal as relaxed in PBE+U (U = 2.8 eV on Cr)", "program": "our DFT code", "run_in": "PBE+U", "as_run": ["Our DFT code calculated the vibrations at Γ by perturbation theory in PBE+U, for the relaxed crystal, in its magnetic order."], "in_general": "The harmonic frequencies at the zone centre of the primitive cell are calculated in the ground state's own method and magnetic order, for a metal or an insulator. They leave out the longitudinal shift, anharmonicity and the rest of the zone, so they can't show that a crystal is stable. Against 15 or more crystals' measurements, r²SCAN's and HSE06's highest frequency was typically 2 or 3% off, more if soft. Our DFT code gives the force constants, or VASP the forces on displaced atoms, from which our own scripts take them. The scripts impose the crystal's symmetry and the acoustic sum rule, and find the modes."}, "notes": ["Our DFT code calculated the vibrations at Γ by perturbation theory in PBE+U, for the relaxed crystal, in its magnetic order."], "structure": {"cell": {"a": 3.035, "c": 17.102}, "sites": [["Cu", "3a", 0, 0, 0], ["Cr", "3b", 0, 0, 0.5], ["O", "6c", 0, 0, 0.1083]], "relaxed_in": "PBE+U (U = 2.8 eV on Cr)", "starting_structure": "a measured one from the Crystallography Open Database"}, "values": {"lowest_optical_vibration_at_Γ_in_cm⁻¹": 142, "highest_vibration_at_Γ_without_the_longitudinal_shift_in_cm⁻¹": 661}, "notes_on_the_results": {"notes": ["Optical vibrations at Γ in cm⁻¹, each with the element that has the largest share of its kinetic energy: 142 (×2, 56% Cu), 360 (54% Cr), 435 (×2, 100% O), 486 (×2, 68% O), 650 (78% O), 661 (100% O). In a polar crystal these are the transverse frequencies.", "Each element's frequency in cm⁻¹, if one of its atoms moved in every primitive cell, all in step, with the other atoms held, as a root mean square over sites and directions: Cu 209, Cr 304 and O 496. That leaves out the forces between an atom and its own copies, the nearest 3.0 Å away, so an atom that moved alone could be far faster. The root mean square of all the frequencies at Γ, with the three acoustic ones as zero, is 396 cm⁻¹."]}, "run_times": {"this_calculation": ["Our DFT code, PBE+U DFPT Γ-point phonons with their ground state (8 atoms, 196 k-points, spin-polarised): 4.4 min on 16 vCPUs (AMD EPYC)."]}}